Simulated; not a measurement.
{"material": "Pnma Co₂Si(100) on P2₁/m Zn₃Mo₂O₉(10-2)", "family": "metals on semiconductors and insulators", "design": {"substrate": "Zn3Mo2O9", "film": "Co2Si", "fit": 1}, "method": "One abrupt interface between two stoichiometric slabs in vacuum, at 0 K, with the film strained to the substrate. Indices are on the axes of each space group's standard setting. Each crystal was relaxed beforehand in r²SCAN+rVV10 in VASP. The learned potential PET-MAD ranked its faces and endings, and with D3 chose the arrangement, and but for magnetic metals and some other magnets set the film's thinning and inner displacements and each slab's far face, which DFT holds as they are. r²SCAN+rVV10 in our DFT code (PAW, 480 eV, dipole correction) relaxed up to 6 Å on each side of the interface, and the same atoms of each slab alone, for up to three pairs of endings. The values are those of the pair with the highest work of separation less the cost of its two cuts, which is the potential's less what the bare slabs gain in DFT. Band edges are those of the unstrained bulk crystals in HSE06, plus any spin–orbit shift from r²SCAN in VASP, lined up by the atoms' potentials in each slab's middle, and followed to the interface along any field there.", "check_against_measurements": {"summary": "The barriers were compared with published measurements on 249 pairs, whatever face was measured and with a pair's two barriers related by its measured gap, and were 0.45 eV off for electrons and 0.53 for holes (root mean square), with the largest misses on wide gaps. Their differences between two substrates under one metal beat predicting none, though for electrons only narrowly without the gaps of over 5 eV, but those between two metals on one substrate didn't: they were 0.44 eV off against 0.38, though 70% of those measured at 0.2 eV or more had the right sign. The works were compared with those of 62 pairs, mostly from liquid drops on ceramics or glass and then raised by 28% (the median by which the solid metals' calculated surface energies exceed their liquids' measured surface tensions), and were 0.76 J/m² too high on average, most of all on nitrides, SiC and diamond, and their differences were worse than predicting none (1.04 against 0.54 J/m²). The dipole is unchecked. Where two metals' barriers were calculated to differ by 0.65 eV or more, the measured difference was typically a third of that, so a ranking of metals is the calculation's, and may not hold in real contacts. The 25 electron barriers that were calculated at 0.6 eV or less, with 1.5 eV or more for holes, were 0.5 eV too low on average. About a fifth of the library was added after this comparison: most of its magnets, ordered alloys and semimetals, every crystal of over 24 atoms, and those with Pr, Nd or a noble gas. Eleven electron barriers with those metals, seven of them Cr's, were then 0.77 eV off, or 0.43 without Cr on BN, which was 2.2 eV too low. Three more were stopped unfinished.", "properties": {"electron barrier": {"bar": "missed, with an error in a change of substrate of 0.63 eV, against a bar of 0.40 and 1.31 for predicting no change", "least_change_taken_as_resolved": "0.65 eV"}, "hole barrier": {"bar": "missed, with an error in a change of substrate of 0.80 eV, against a bar of 0.40 and 1.71 for predicting no change", "least_change_taken_as_resolved": "0.8 eV"}}, "failed": {"a barrier's change between two metals on one substrate": "an error of 0.44 eV, against a bar of 0.40 and 0.38 for predicting no change", "work of separation": "an error in a change of 1.04 J/m², against a bar of 0.45 and 0.54 for predicting no change"}}, "known_limit": "Against measurements of liquid metals on crystals with a gap, this method's works of separation did worse than predicting no change. They are those of ideal, clean faces, and can be many times the measured ones, above all on diamond, SiC and nitrides.", "warnings": ["Co₂Si is taken to have no magnetic order, and so has no spin here, whether or not r²SCAN would give it a moment.", "Only those faces of Zn₃Mo₂O₉ that have small cells were tried, so it may have one of lower energy.", "Nothing tests how far the two crystals would react in time, or whether this interface could be grown. Other faces, endings or oxygen contents can give very different values."], "caution": "Some of these results are doubtful; see the notes after them.", "substrate": {"formula": "Zn3Mo2O9", "space_group": "P2_1/m", "lattice_lengths_A": [7.721, 7.091, 8.348], "face": "(10-2)", "cells_in_the_ending": 1, "outer_planes_before_relaxing": "O₃, Zn at 0.4 Å, MoO at 1.1 Å, MoO₅ at 1.7 Å (the cut goes through a plane of ZnO₆, and leaves it partly filled, with O₃)", "on_the_relaxed_bare_face": "each element's outermost atom lies at a depth of 0.0 Å for O, 0.5 Å for Zn and 0.8 Å for Mo", "hse06_gap_eV": 4.4, "r2scan_rvv10_gap_without_spin_orbit_coupling_eV": 3.17, "spin_orbit_coupling_included": true, "bare_ionisation_energy_eV": 7.97, "bare_electron_affinity_eV": 3.57}, "film": {"formula": "Co2Si", "space_group": "Pnma", "lattice_lengths_A": [4.798, 3.659, 6.982], "face": "(100)", "cells_in_the_ending": 1, "outer_planes_before_relaxing": "Co, Co at 0.4 Å, CoSi at 1.1 Å, CoSi at 1.7 Å", "on_the_relaxed_bare_face": "each element's outermost atom lies at a depth of 0.0 Å for Co and 0.8 Å for Si", "note": "The lattice lengths are the unstrained crystal's, and the bare levels the strained film's.", "bare_work_function_eV": 4.09}, "fit": "4 cells of Co₂Si(100) on 1 of Zn₃Mo₂O₉(10-2), with [010] along [010], in 97.7 Å² and 260 atoms; the film is strained by −1.3% and −3.1% in the plane and +2.1% along its normal", "values": {"electron_barrier_eV": 1.52, "hole_barrier_eV": 2.88, "work_of_separation_J_per_m2": 1.63, "shortest_distance_across_A": 1.86, "interface_dipole_eV": -1.0}, "standard_errors": {}, "definitions": {"electron_barrier_eV": "The substrate's conduction edge less the Fermi level.", "hole_barrier_eV": "The Fermi level less the substrate's valence edge.", "work_of_separation_J_per_m2": "The energy to part the interface into two relaxed slabs, with the film still strained.", "shortest_distance_across_A": "The shortest distance between an atom of the substrate and one of the film.", "interface_dipole_eV": "How far joining raises the film's levels against the substrate's, from where a common vacuum level puts them."}, "search": ["the learned potential PET-MAD, with D3's dispersion, relaxed 48 placings of 3 pairs of endings, and has a work of separation of 1.69 J/m² for this one", "Zn₃Mo₂O₉ ends, before relaxing and in one cell of its face, in O₃, Zn at 0.4 Å, MoO at 1.1 Å, MoO₅ at 1.7 Å (the cut goes through a plane of ZnO₆, and leaves it partly filled, with O₃)", "Co₂Si ends, before relaxing and in one cell of its face, in Co, Co at 0.4 Å, CoSi at 1.1 Å, CoSi at 1.7 Å"], "other_endings": ["in the same DFT with Co₂Si ending in Co, CoSi at 0.7 Å, CoSi at 1.3 Å, Co at 2.0 Å, which ranks 0.27 J/m² behind: electron barrier 1.81 eV, hole barrier 2.59 eV, dipole −0.97 eV and work of separation 1.24 J/m², with a bare work function of 4.41 eV for Co₂Si and Si–O nearest across (its joined cell's furthest atom, of O, moved 1.41 Å; less sure, for a rearranged joined cell)", "in the same DFT with Co₂Si ending in CoSi, CoSi at 0.7 Å, Co at 1.4 Å, Co at 1.8 Å, which ranks 0.58 J/m² behind: electron barrier 1.49 eV, hole barrier 2.91 eV, dipole −0.36 eV and work of separation 1.06 J/m², with a bare work function of 4.70 eV for Co₂Si and Si–O nearest across (its joined cell's furthest atom, of O, moved 1.21 Å; less sure, for a rearranged joined cell)"], "bonding": "shortest distance across 1.86 Å (Co–O, the film's atom first); contacts within 1.17 times their covalent radii and 0.7 Å of both atoms' shortest: Co–O 12.3 per nm² at 1.86–2.11 Å, Co–Zn 2.0 per nm² at 2.36–2.52 Å, Si–Zn 2.0 per nm² at 2.59–2.71 Å, Co–Mo 2.0 per nm² at 2.60–2.64 Å, Si–Mo 1.0 per nm² at 2.80 Å", "structure": {"cell_A": [[7.091, 0.0, 0.0], [0.0, 13.782, 0.0], [0.0, 0.0, 46.08]], "symbols": "O O O Zn Mo O Mo O O O O O Zn Zn Zn Zn O O O O O Mo O Mo Zn O O O O O O Zn Mo O Mo O O O O O Zn Zn Zn Zn O O O O O Mo O Mo Zn O O O O O O Zn Mo O Mo O O O O O Zn Zn Zn Zn O O O O O Mo O Mo Zn O O O O O O Zn Mo O Mo O O O O O Zn Zn Zn Zn O O O O O Mo O Mo Zn O O O O O O Zn Mo O Mo O O O O O Zn Zn Zn Zn O O O O O Mo O Mo Zn O O O Co Si Si Co Co Co Co Si Si Co Co Co Co Si Si Co Co Co Co Si Si Co Co Co Co Si Si Co Co Co Co Si Si Co Co Co Co Si Si Co Co Co Co Si Si Co Co Co Co Si Si Co Co Co Co Si Si Co Co Co Co Si Si Co Co Co Co Si Si Co Co Co Co Si Si Co Co Co Co Si Si Co Co Co Co Si Si Co Co Co Co Si Si Co Co Co Co Si Si Co Co Co Co Si Si Co Co Co Co Si Si Co Co Co Co Si Si Co Co Co", "substrate_atoms": 140, "positions_from_the_learned_potential_A": [[1.78, 5.53, 6.9], [0.22, 9.21, 6.95], [3.32, 9.2, 6.95], [5.31, 9.26, 7.38], [1.77, 9.64, 7.74], [1.77, 11.38, 7.95], [1.77, 4.7, 8.36], [5.31, 10.93, 8.33], [5.32, 7.66, 8.47], [1.77, 0.93, 8.58], [0.22, 3.72, 8.47], [3.33, 3.72, 8.48], [5.32, 3.9, 8.93], [3.45, 1.57, 9.06], [0.09, 1.56, 9.06], [1.77, 12.88, 9.17], [6.75, 13.19, 9.38], [3.89, 13.2, 9.38], [5.32, 2.02, 9.39], [1.77, 8.94, 9.36], [1.77, 5.91, 9.64], [5.32, 12.17, 9.58], [5.32, 5.36, 10.15], [5.32, 7.13, 10.14], [1.77, 7.54, 10.7], [1.77, 11.95, 10.93], [6.75, 7.73, 10.99], [3.89, 7.73, 10.99], [0.32, 1.89, 11.15], [3.23, 1.89, 11.15], [5.31, 11.39, 11.16], [5.32, 2.0, 11.37], [1.77, 2.42, 12.02], [1.77, 4.17, 12.07], [1.77, 11.23, 12.52], [5.32, 3.55, 12.55], [5.32, 0.52, 12.61], [1.77, 7.42, 12.68], [0.34, 10.19, 12.74], [3.2, 10.19, 12.74], [5.32, 10.49, 12.88], [3.55, 8.04, 13.13], [0.0, 8.04, 13.13], [1.77, 5.6, 13.37], [6.75, 5.89, 13.51], [3.89, 5.89, 13.51], [5.32, 8.66, 13.58], [1.77, 1.79, 13.65], [1.77, 12.53, 13.7], [5.32, 4.86, 13.73], [5.32, 11.92, 14.21], [5.32, 13.68, 14.25], [1.77, 0.28, 14.89], [1.77, 4.67, 15.08], [6.75, 0.47, 15.14], [3.89, 0.47, 15.14], [0.34, 8.34, 15.27], [3.21, 8.34, 15.27], [5.32, 4.14, 15.33], [5.32, 8.53, 15.52], [1.77, 8.91, 16.16], [1.77, 10.67, 16.2], [1.77, 3.95, 16.68], [5.32, 10.06, 16.71], [5.32, 7.02, 16.76], [1.77, 0.15, 16.83], [0.34, 2.92, 16.9], [3.2, 2.92, 16.9], [5.32, 3.21, 17.04], [3.55, 0.77, 17.28], [0.0, 0.77, 17.28], [1.77, 12.11, 17.53], [6.75, 12.4, 17.67], [3.89, 12.4, 17.67], [5.32, 1.39, 17.73], [1.77, 8.29, 17.8], [1.77, 5.26, 17.86], [5.32, 11.36, 17.89], [5.32, 4.65, 18.36], [5.32, 6.41, 18.41], [1.77, 6.79, 19.04], [1.77, 11.18, 19.23], [6.75, 6.98, 19.3], [3.89, 6.98, 19.3], [0.34, 1.06, 19.42], [3.21, 1.06, 19.42], [5.32, 10.64, 19.49], [5.32, 1.26, 19.68], [1.77, 1.63, 20.31], [1.77, 3.4, 20.36], [1.77, 10.46, 20.83], [5.32, 2.79, 20.86], [5.32, 13.53, 20.92], [1.77, 6.66, 20.99], [0.34, 9.43, 21.06], [3.2, 9.43, 21.06], [5.32, 9.72, 21.19], [3.55, 7.27, 21.44], [0.0, 7.27, 21.44], [1.77, 4.83, 21.68], [6.75, 5.12, 21.82], [3.89, 5.12, 21.82], [5.32, 7.89, 21.89], [1.77, 1.02, 21.96], [1.77, 11.77, 22.01], [5.32, 4.09, 22.03], [5.59, 11.19, 22.44], [5.42, 12.92, 22.56], [1.84, 13.28, 23.22], [1.78, 3.97, 23.46], [6.82, 13.68, 23.38], [3.93, 13.25, 23.52], [0.25, 7.85, 23.62], [3.06, 7.57, 23.53], [5.36, 3.35, 23.63], [5.24, 7.64, 23.81], [1.74, 8.37, 24.41], [1.78, 10.12, 24.54], [2.02, 3.07, 24.94], [4.71, 9.37, 24.59], [5.51, 6.05, 24.87], [1.76, 13.14, 25.27], [0.51, 2.25, 25.4], [3.27, 1.84, 24.79], [5.49, 2.44, 25.26], [3.62, 13.63, 25.59], [7.06, 13.71, 25.5], [1.61, 11.33, 26.15], [6.29, 11.79, 25.23], [3.69, 11.51, 26.26], [5.35, 0.64, 25.97], [1.73, 7.72, 26.09], [2.71, 4.18, 26.2], [5.22, 10.52, 25.81], [5.36, 3.76, 26.72], [5.49, 5.72, 26.63], [2.16, 5.95, 26.85], [0.3, 5.38, 26.87], [4.29, 7.17, 26.8], [6.52, 9.51, 26.68], [5.43, 9.86, 39.18], [5.43, 12.07, 39.01], [0.11, 1.83, 38.51], [0.11, 13.31, 38.38], [0.11, 10.98, 37.85], [5.43, 0.97, 37.46], [5.43, 12.41, 36.77], [5.43, 10.11, 36.72], [0.11, 13.58, 36.13], [0.11, 2.08, 36.06], [0.11, 11.33, 35.4], [5.43, 0.6, 35.01], [5.43, 9.86, 34.41], [5.43, 12.13, 34.23], [0.11, 1.79, 33.77], [0.11, 13.3, 33.61], [0.11, 10.95, 32.99], [5.43, 1.01, 32.6], [5.43, 12.41, 31.96], [5.43, 10.15, 31.9], [0.12, 13.58, 31.32], [0.1, 2.07, 31.14], [0.14, 11.4, 30.49], [5.42, 0.55, 30.18], [5.45, 9.9, 29.69], [5.45, 12.02, 28.97], [0.08, 1.78, 28.82], [0.1, 13.29, 28.86], [0.14, 10.63, 28.08], [5.39, 0.7, 27.82], [5.43, 2.97, 39.18], [5.43, 5.18, 39.01], [0.11, 8.72, 38.51], [0.11, 6.41, 38.38], [0.11, 4.09, 37.85], [5.43, 7.86, 37.46], [5.43, 5.52, 36.77], [5.43, 3.22, 36.72], [0.11, 6.69, 36.13], [0.11, 8.97, 36.06], [0.11, 4.44, 35.4], [5.43, 7.49, 35.01], [5.43, 2.97, 34.41], [5.43, 5.24, 34.23], [0.11, 8.68, 33.77], [0.11, 6.41, 33.61], [0.12, 4.02, 32.96], [5.43, 7.88, 32.62], [5.44, 5.51, 31.93], [5.42, 3.24, 31.82], [0.12, 6.69, 31.31], [0.12, 8.99, 31.3], [0.12, 4.45, 30.49], [5.44, 7.48, 30.17], [5.38, 2.9, 29.58], [5.4, 5.25, 29.4], [0.11, 8.57, 29.14], [0.07, 6.4, 28.55], [6.83, 3.95, 28.04], [5.41, 8.35, 27.75], [1.88, 9.86, 39.18], [1.88, 12.07, 39.01], [3.66, 1.83, 38.51], [3.66, 13.31, 38.38], [3.66, 10.98, 37.85], [1.88, 0.97, 37.46], [1.88, 12.41, 36.77], [1.88, 10.11, 36.72], [3.66, 13.58, 36.13], [3.66, 2.08, 36.06], [3.66, 11.33, 35.4], [1.88, 0.6, 35.01], [1.88, 9.86, 34.41], [1.88, 12.13, 34.23], [3.66, 1.79, 33.77], [3.66, 13.3, 33.61], [3.66, 10.94, 33.0], [1.88, 1.02, 32.59], [1.88, 12.42, 31.97], [1.89, 10.16, 31.89], [3.65, 13.57, 31.33], [3.63, 2.07, 31.16], [3.66, 11.37, 30.51], [1.88, 0.59, 30.14], [1.89, 9.92, 29.67], [1.86, 11.99, 28.82], [3.63, 1.78, 28.82], [3.64, 13.28, 28.92], [3.75, 10.83, 28.02], [1.88, 0.7, 27.8], [1.88, 2.97, 39.18], [1.88, 5.18, 39.01], [3.66, 8.72, 38.51], [3.66, 6.41, 38.38], [3.66, 4.09, 37.85], [1.88, 7.86, 37.46], [1.88, 5.52, 36.77], [1.88, 3.22, 36.72], [3.66, 6.69, 36.13], [3.66, 8.97, 36.06], [3.66, 4.44, 35.4], [1.88, 7.49, 35.01], [1.88, 2.97, 34.41], [1.88, 5.24, 34.23], [3.66, 8.68, 33.77], [3.66, 6.41, 33.61], [3.64, 4.02, 32.96], [1.89, 7.89, 32.61], [1.88, 5.52, 31.94], [1.87, 3.26, 31.73], [3.67, 6.69, 31.35], [3.66, 8.98, 31.28], [3.64, 4.46, 30.49], [1.91, 7.46, 30.15], [1.86, 3.0, 29.4], [1.93, 5.27, 29.33], [3.66, 8.75, 29.08], [3.74, 6.53, 28.52], [3.84, 3.98, 27.93], [1.85, 8.36, 27.84]], "relaxed_positions_A": [[1.78, 5.53, 6.9], [0.22, 9.21, 6.95], [3.32, 9.2, 6.95], [5.31, 9.26, 7.38], [1.77, 9.64, 7.74], [1.77, 11.38, 7.95], [1.77, 4.7, 8.36], [5.31, 10.93, 8.33], [5.32, 7.66, 8.47], [1.77, 0.93, 8.58], [0.22, 3.72, 8.47], [3.33, 3.72, 8.48], [5.32, 3.9, 8.93], [3.45, 1.57, 9.06], [0.09, 1.56, 9.06], [1.77, 12.88, 9.17], [6.75, 13.19, 9.38], [3.89, 13.2, 9.38], [5.32, 2.02, 9.39], [1.77, 8.94, 9.36], [1.77, 5.91, 9.64], [5.32, 12.17, 9.58], [5.32, 5.36, 10.15], [5.32, 7.13, 10.14], [1.77, 7.54, 10.7], [1.77, 11.95, 10.93], [6.75, 7.73, 10.99], [3.89, 7.73, 10.99], [0.32, 1.89, 11.15], [3.23, 1.89, 11.15], [5.31, 11.39, 11.16], [5.32, 2.0, 11.37], [1.77, 2.42, 12.02], [1.77, 4.17, 12.07], [1.77, 11.23, 12.52], [5.32, 3.55, 12.55], [5.32, 0.52, 12.61], [1.77, 7.42, 12.68], [0.34, 10.19, 12.74], [3.2, 10.19, 12.74], [5.32, 10.49, 12.88], [3.55, 8.04, 13.13], [0.0, 8.04, 13.13], [1.77, 5.6, 13.37], [6.75, 5.89, 13.51], [3.89, 5.89, 13.51], [5.32, 8.66, 13.58], [1.77, 1.79, 13.65], [1.77, 12.53, 13.7], [5.32, 4.86, 13.73], [5.32, 11.92, 14.21], [5.32, 13.68, 14.25], [1.77, 0.28, 14.89], [1.77, 4.67, 15.08], [6.75, 0.47, 15.14], [3.89, 0.47, 15.14], [0.34, 8.34, 15.27], [3.21, 8.34, 15.27], [5.32, 4.14, 15.33], [5.32, 8.53, 15.52], [1.77, 8.91, 16.16], [1.77, 10.67, 16.2], [1.77, 3.95, 16.68], [5.32, 10.06, 16.71], [5.32, 7.02, 16.76], [1.77, 0.15, 16.83], [0.34, 2.92, 16.9], [3.2, 2.92, 16.9], [5.32, 3.21, 17.04], [3.55, 0.77, 17.28], [0.0, 0.77, 17.28], [1.77, 12.11, 17.53], [6.75, 12.4, 17.67], [3.89, 12.4, 17.67], [5.32, 1.39, 17.73], [1.77, 8.29, 17.8], [1.77, 5.26, 17.86], [5.32, 11.36, 17.89], [5.32, 4.65, 18.36], [5.32, 6.41, 18.41], [1.77, 6.79, 19.04], [1.77, 11.18, 19.23], [6.75, 6.98, 19.3], [3.89, 6.98, 19.3], [0.34, 1.06, 19.42], [3.21, 1.06, 19.42], [5.32, 10.64, 19.49], [5.32, 1.26, 19.68], [1.77, 1.63, 20.31], [1.77, 3.4, 20.36], [1.77, 10.46, 20.83], [5.32, 2.79, 20.86], [5.32, 13.53, 20.92], [1.77, 6.66, 20.99], [0.34, 9.43, 21.06], [3.2, 9.43, 21.06], [5.32, 9.72, 21.19], [3.55, 7.27, 21.44], [0.0, 7.27, 21.44], [1.77, 4.83, 21.68], [6.75, 5.12, 21.82], [3.89, 5.12, 21.82], [5.32, 7.89, 21.89], [1.77, 1.02, 21.96], [1.76, 11.77, 22.0], [5.32, 4.09, 22.04], [5.6, 11.18, 22.43], [5.42, 12.92, 22.57], [1.81, 13.28, 23.24], [1.8, 3.95, 23.43], [6.8, 13.69, 23.38], [3.92, 13.25, 23.5], [0.26, 7.8, 23.59], [3.07, 7.54, 23.48], [5.34, 3.34, 23.62], [5.25, 7.61, 23.82], [1.75, 8.35, 24.36], [1.79, 10.1, 24.49], [2.03, 3.07, 24.93], [4.7, 9.31, 24.6], [5.49, 6.0, 24.84], [1.76, 13.12, 25.24], [0.51, 2.27, 25.39], [3.26, 1.83, 24.8], [5.51, 2.43, 25.28], [3.6, 13.61, 25.62], [7.07, 13.64, 25.64], [1.61, 11.27, 26.12], [6.3, 11.77, 25.18], [3.7, 11.5, 26.22], [5.35, 0.62, 25.94], [1.77, 7.75, 26.05], [2.72, 4.21, 26.16], [5.22, 10.51, 25.77], [5.34, 3.74, 26.74], [5.49, 5.68, 26.62], [2.15, 5.96, 26.82], [0.3, 5.38, 26.83], [4.33, 7.18, 26.82], [6.54, 9.49, 26.61], [5.42, 9.89, 39.2], [5.42, 12.1, 39.03], [0.1, 1.86, 38.52], [0.1, 13.34, 38.4], [0.1, 11.02, 37.87], [5.42, 1.0, 37.48], [5.42, 12.44, 36.78], [5.42, 10.15, 36.74], [0.1, 13.62, 36.15], [0.1, 2.11, 36.08], [0.1, 11.37, 35.42], [5.42, 0.63, 35.02], [5.42, 9.89, 34.42], [5.42, 12.16, 34.25], [0.1, 1.83, 33.79], [0.1, 13.33, 33.62], [0.11, 10.96, 32.99], [5.42, 1.04, 32.59], [5.42, 12.44, 31.98], [5.43, 10.19, 31.89], [0.1, 13.6, 31.31], [0.09, 2.1, 31.14], [0.15, 11.43, 30.48], [5.41, 0.59, 30.16], [5.45, 9.93, 29.68], [5.45, 12.06, 28.97], [0.05, 1.83, 28.82], [0.11, 13.34, 28.85], [0.1, 10.63, 28.03], [5.38, 0.71, 27.8], [5.42, 3.0, 39.2], [5.42, 5.21, 39.03], [0.1, 8.76, 38.52], [0.1, 6.45, 38.4], [0.1, 4.13, 37.87], [5.42, 7.89, 37.48], [5.42, 5.55, 36.78], [5.42, 3.25, 36.74], [0.1, 6.73, 36.15], [0.1, 9.01, 36.08], [0.1, 4.48, 35.42], [5.42, 7.52, 35.02], [5.42, 3.0, 34.42], [5.42, 5.27, 34.25], [0.1, 8.72, 33.79], [0.1, 6.44, 33.62], [0.12, 4.04, 32.98], [5.42, 7.91, 32.6], [5.43, 5.53, 31.94], [5.41, 3.26, 31.85], [0.11, 6.72, 31.32], [0.11, 9.01, 31.29], [0.11, 4.49, 30.5], [5.42, 7.5, 30.15], [5.37, 2.97, 29.63], [5.39, 5.29, 29.4], [0.11, 8.59, 29.12], [0.07, 6.43, 28.52], [6.82, 3.97, 28.04], [5.42, 8.41, 27.72], [1.87, 9.89, 39.2], [1.88, 12.1, 39.03], [3.65, 1.86, 38.52], [3.65, 13.34, 38.4], [3.65, 11.02, 37.87], [1.87, 1.0, 37.48], [1.87, 12.44, 36.78], [1.87, 10.15, 36.74], [3.65, 13.62, 36.15], [3.65, 2.11, 36.08], [3.65, 11.37, 35.42], [1.87, 0.63, 35.02], [1.87, 9.89, 34.42], [1.88, 12.16, 34.25], [3.65, 1.83, 33.79], [3.65, 13.33, 33.62], [3.65, 10.96, 33.0], [1.87, 1.05, 32.57], [1.88, 12.46, 32.01], [1.88, 10.21, 31.85], [3.64, 13.59, 31.31], [3.63, 2.08, 31.15], [3.64, 11.39, 30.5], [1.86, 0.62, 30.14], [1.87, 9.94, 29.63], [1.83, 11.99, 28.73], [3.63, 1.8, 28.82], [3.61, 13.29, 28.93], [3.76, 10.86, 28.03], [1.86, 0.78, 27.82], [1.87, 3.0, 39.2], [1.88, 5.21, 39.03], [3.65, 8.76, 38.52], [3.65, 6.45, 38.4], [3.65, 4.13, 37.87], [1.87, 7.89, 37.48], [1.87, 5.55, 36.78], [1.87, 3.25, 36.74], [3.65, 6.73, 36.15], [3.65, 9.01, 36.08], [3.65, 4.48, 35.42], [1.87, 7.52, 35.02], [1.87, 3.0, 34.42], [1.88, 5.27, 34.25], [3.65, 8.72, 33.79], [3.65, 6.44, 33.62], [3.63, 4.04, 32.98], [1.88, 7.92, 32.6], [1.87, 5.54, 31.95], [1.87, 3.28, 31.74], [3.66, 6.71, 31.35], [3.65, 9.0, 31.27], [3.63, 4.48, 30.51], [1.91, 7.45, 30.13], [1.86, 3.01, 29.44], [1.92, 5.28, 29.3], [3.65, 8.79, 29.05], [3.71, 6.56, 28.49], [3.8, 3.99, 27.96], [1.86, 8.36, 27.81]], "largest_force_eV_per_A": 0.041}, "notes_on_the_results": {"warnings": ["Zn₃Mo₂O₉'s bare levels, and so the dipole, are those of its partly filled plane, and may be far from a real surface's. So may the line-up, where the crystals hardly bond.", "The joined cell has rearranged, moving an atom of O in Zn₃Mo₂O₉ by 1.7 Å, and another search could end elsewhere.", "Co₂Si relaxed to a volume 6% under that of the measured structure from which it started."]}, "run_times": ["structure search with the learned potential PET-MAD and D3 (260 atoms): 1,236 s on 16 vCPUs (AMD EPYC).", "r²SCAN+rVV10 potentials and edges of a bulk crystal in our DFT code (28 atoms): 9 s on 16 vCPUs (AMD EPYC).", "HSE06 band edges of a bulk crystal in our DFT code (28 atoms): 12 s on 60 vCPUs (AMD EPYC).", "r²SCAN+rVV10 relaxation of a slab in our DFT code, 7 runs (120 to 260 atoms): 152 to 2,040 s each on 16 vCPUs (Intel Xeon).", "r²SCAN+rVV10 single point of a slab in our DFT code, 3 runs (260 atoms): 462 to 585 s each on 60 vCPUs (AMD EPYC, Intel Xeon).", "r²SCAN+rVV10 single point of a slab in our DFT code, 4 runs (120 to 140 atoms): 109 to 237 s each on 16 vCPUs (AMD EPYC, Intel Xeon)."]}